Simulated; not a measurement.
{"formula": "C3H5CuN4S", "space_group": "P2_1/c", "property": "band gap", "method": {"name": "HSE06, without phonons or spin–orbit coupling, but for the values that name the coupling", "program": "dft", "known_error": "In our tests on 80 compounds of Cu or Ag, HSE06 missed the measured gap by 0.35 eV on average, and was usually too narrow."}, "notes": ["Coordinates of k are in the reciprocal axes of the conventional cell."], "structure": {"cell": {"a": 8.623, "b": 6.416, "c": 10.686, "beta": 106.98}, "sites": [["Cu", "4e", 0.008, 0.0877, 0.3465], ["C", "4e", 0.1744, 0.0091, 0.1435], ["C", "4e", 0.3543, 0.6819, 0.1021], ["C", "4e", 0.4837, 0.2096, 0.8731], ["N", "4e", 0.0582, 0.1956, 0.6192], ["N", "4e", 0.0965, 0.1416, 0.2013], ["N", "4e", 0.111, 0.233, 0.5169], ["N", "4e", 0.1853, 0.0818, 0.0296], ["H", "4e", 0.2755, 0.7051, 0.0027], ["H", "4e", 0.3684, 0.5147, 0.12], ["H", "4e", 0.408, 0.2376, 0.7733], ["H", "4e", 0.4186, 0.2308, 0.4393], ["H", "4e", 0.5012, 0.542, 0.6108], ["S", "4e", 0.2419, 0.7323, 0.7134]], "relaxed_in": "r²SCAN+rVV10", "starting_structure": "a measured one from the Crystallography Open Database"}, "values": {"band_gap_eV": 3.79, "gap_type": "direct", "valence_top_at": "zone-boundary point k = (0.5, 0, 0)", "conduction_bottom_at": "zone-boundary point k = (0.5, 0, 0)", "least_direct_gap_eV": 3.79, "band_gap_with_spin_orbit_eV": 3.78}, "ground_state": {"method": "r²SCAN+rVV10", "program": "dft", "energy_above_hull_meV_per_atom": 279, "band_gap_eV": 2.59, "magnetic_order": "none"}, "notes_on_the_results": {"notes": ["The conduction bands are as low at Γ, to within 0.01 eV.", "The gap with spin–orbit coupling is HSE06's, less the 0.01 eV that the coupling takes from the gap in r²SCAN on this structure."]}, "run_times": {"this_property": ["HSE06 single point with band energies (56 atoms, 18 k-points, bands at 6 k-points): 32 s on 32 vCPUs (AMD EPYC).", "r²SCAN single point, 2 runs (56 atoms): 7 s (18 k-points) and 11 s (72 k-points) on 16 vCPUs (AMD EPYC).", "r²SCAN single point with band energies, 2 runs (56 atoms, 18 k-points): 18 s (bands at 38 k-points) and 23 s (bands at 61 k-points) on 16 vCPUs (AMD EPYC).", "r²SCAN+SOC single point with band energies (56 atoms, 18 k-points, with a search for the band edges over many further k-points): 33 s on 16 vCPUs (AMD EPYC).", "Together these used 42 vCPU-minutes.", "Of these, the runs added for a study of the band edges with spin–orbit coupling (methods run: r²SCAN, r²SCAN+SOC) used 25 vCPU-minutes.", "A calculation may also rest on runs that weren't added for it."]}}